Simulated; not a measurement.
{"formula": "Sr4CoMn2O9", "space_group": "P1", "property": "electric field gradients and quadrupole couplings", "method": {"name": "r²SCAN+U (U = 2.3 eV on Co and 1.7 eV on Mn)", "program": "dft", "known_error": "In our tests on 74 crystals, none a known magnet or with a U, 83 quadrupole couplings lay typically 10% from the measured ones, but small ones can be far off, and in four salts with nearly degenerate d orbitals Fe's Mössbauer splittings were mostly 1.6 to 3 times too large."}, "notes": ["The gradients are for atoms at rest. Vzz is the tensor's principal value of largest size. A coupling is the size of eQVzz/h, for the isotope's tabulated quadrupole moment Q (Stone, IAEA, INDC(NDS)-0833, 2021). A site's number counts its element's sites in the structure's order.", "The gradients are those of the magnetic state, whose order, uneven filling of the orbitals or slight distortion can give a site a gradient or an asymmetry that the structure's symmetry forbids. Where it makes a site's atoms differ, the largest is given. An NQR line leaves out the hyperfine field of that order, which would split it.", "The remaining notes are on the crystal's structure and ground state.", "In our tests on oxides, the gap in r²SCAN with a U missed measured ones by 0.5 eV on average, and was about as often too wide as too narrow.", "r²SCAN+U can choose the wrong magnetic order, or give one to a crystal that really has none.", "With a U, an order of the d orbitals can distort a crystal far more than it really does."], "caution": "Some of these results are doubtful; see the notes after them.", "structure": {"cell": {"a": 7.796, "b": 9.582, "c": 9.584, "alpha": 60.03, "beta": 89.94, "gamma": 89.97}, "sites": [["Sr", "1a", 0, 0, 0], ["Sr", "1a", 0.0004, 0.2844, 0.3549], ["Sr", "1a", 0.2467, 0.974, 0.3633], ["Sr", "1a", 0.249, 0.6487, 0.0162], ["Sr", "1a", 0.2498, 0.3028, 0.6912], ["Sr", "1a", 0.4962, 0.3105, 0.3807], ["Sr", "1a", 0.4962, 0.9505, 0.025], ["Sr", "1a", 0.4976, 0.6658, 0.6656], ["Sr", "1a", 0.7473, 0.3346, 0.691], ["Sr", "1a", 0.7482, 0.618, 0.0471], ["Sr", "1a", 0.7499, 0.974, 0.3326], ["Sr", "1a", 0.9992, 0.6418, 0.7141], ["Co", "1a", 0.5089, 0.3069, 0.0285], ["Co", "1a", 0.746, 0.9807, 0.6897], ["Co", "1a", 0.9878, 0.637, 0.3573], ["Mn", "1a", 0.0851, 0.9755, 0.6894], ["Mn", "1a", 0.1736, 0.3095, 0.0222], ["Mn", "1a", 0.323, 0.6429, 0.3564], ["Mn", "1a", 0.4114, 0.9748, 0.6903], ["Mn", "1a", 0.6531, 0.6427, 0.3564], ["Mn", "1a", 0.8435, 0.3089, 0.0227], ["O", "1a", 0.0064, 0.4562, 0.0392], ["O", "1a", 0.0066, 0.1459, 0.17], ["O", "1a", 0.0066, 0.3251, 0.8597], ["O", "1a", 0.1857, 0.4796, 0.371], ["O", "1a", 0.1861, 0.6582, 0.504], ["O", "1a", 0.1871, 0.7914, 0.1935], ["O", "1a", 0.2479, 0.9757, 0.8414], ["O", "1a", 0.249, 0.1273, 0.5382], ["O", "1a", 0.2487, 0.824, 0.6898], ["O", "1a", 0.3098, 0.472, 0.8739], ["O", "1a", 0.3105, 0.1615, 0.0072], ["O", "1a", 0.3108, 0.2952, 0.1854], ["O", "1a", 0.49, 0.4953, 0.5197], ["O", "1a", 0.4903, 0.6258, 0.2096], ["O", "1a", 0.4902, 0.8055, 0.3403], ["O", "1a", 0.548, 0.8111, 0.8464], ["O", "1a", 0.5497, 0.1315, 0.6984], ["O", "1a", 0.5508, 0.9821, 0.5276], ["O", "1a", 0.7047, 0.2932, 0.1903], ["O", "1a", 0.7057, 0.1579, 0.0067], ["O", "1a", 0.7056, 0.4753, 0.8719], ["O", "1a", 0.7909, 0.6586, 0.5073], ["O", "1a", 0.7914, 0.7935, 0.19], ["O", "1a", 0.7919, 0.4749, 0.3724], ["O", "1a", 0.9449, 0.1382, 0.6816], ["O", "1a", 0.946, 0.8205, 0.8515], ["O", "1a", 0.9489, 0.9676, 0.5335]], "relaxed_in": "r²SCAN+U (U = 2.3 eV on Co and 1.7 eV on Mn)", "starting_structure": "a calculated one from the Materials Project"}, "values": {"sites": {"Sr1": {"Vzz_1e21_V_per_m2": 3.78, "asymmetry": 0.4, "isotope": "87Sr", "quadrupole_coupling_size_MHz": 27.9, "highest_NQR_line_MHz": 4.59}, "Sr2": {"Vzz_1e21_V_per_m2": 3.89, "asymmetry": 0.33, "isotope": "87Sr", "quadrupole_coupling_size_MHz": 28.7, "highest_NQR_line_MHz": 4.74}, "Sr3": {"Vzz_1e21_V_per_m2": -4.91, "asymmetry": 0.85, "isotope": "87Sr", "quadrupole_coupling_size_MHz": 36.2, "highest_NQR_line_MHz": 5.67}, "Sr4": {"Vzz_1e21_V_per_m2": -4.92, "asymmetry": 0.88, "isotope": "87Sr", "quadrupole_coupling_size_MHz": 36.3, "highest_NQR_line_MHz": 5.65}, "Sr5": {"Vzz_1e21_V_per_m2": -5.06, "asymmetry": 0.86, "isotope": "87Sr", "quadrupole_coupling_size_MHz": 37.3, "highest_NQR_line_MHz": 5.83}, "Sr6": {"Vzz_1e21_V_per_m2": 3.91, "asymmetry": 0.37, "isotope": "87Sr", "quadrupole_coupling_size_MHz": 28.8, "highest_NQR_line_MHz": 4.75}, "Sr7": {"Vzz_1e21_V_per_m2": 3.79, "asymmetry": 0.41, "isotope": "87Sr", "quadrupole_coupling_size_MHz": 27.9, "highest_NQR_line_MHz": 4.59}, "Sr8": {"Vzz_1e21_V_per_m2": 3.87, "asymmetry": 0.32, "isotope": "87Sr", "quadrupole_coupling_size_MHz": 28.5, "highest_NQR_line_MHz": 4.71}, "Sr9": {"Vzz_1e21_V_per_m2": 5.52, "asymmetry": 0.25, "isotope": "87Sr", "quadrupole_coupling_size_MHz": 40.7, "highest_NQR_line_MHz": 6.75}, "Sr10": {"Vzz_1e21_V_per_m2": 5.43, "asymmetry": 0.24, "isotope": "87Sr", "quadrupole_coupling_size_MHz": 40.1, "highest_NQR_line_MHz": 6.65}, "Sr11": {"Vzz_1e21_V_per_m2": 5.43, "asymmetry": 0.23, "isotope": "87Sr", "quadrupole_coupling_size_MHz": 40.0, "highest_NQR_line_MHz": 6.64}, "Sr12": {"Vzz_1e21_V_per_m2": 3.78, "asymmetry": 0.35, "isotope": "87Sr", "quadrupole_coupling_size_MHz": 27.9, "highest_NQR_line_MHz": 4.6}, "Co1": {"Vzz_1e21_V_per_m2": -4.96, "asymmetry": 0.6, "Vzz_axis": "along a", "isotope": "59Co", "quadrupole_coupling_size_MHz": 50.3, "highest_NQR_line_MHz": 10.4}, "Co2": {"Vzz_1e21_V_per_m2": -5.0, "asymmetry": 0.64, "Vzz_axis": "at 39° to its shortest bond (to O)", "isotope": "59Co", "quadrupole_coupling_size_MHz": 50.7, "highest_NQR_line_MHz": 10.4}, "Co3": {"Vzz_1e21_V_per_m2": -4.96, "asymmetry": 0.65, "Vzz_axis": "along a", "isotope": "59Co", "quadrupole_coupling_size_MHz": 50.4, "highest_NQR_line_MHz": 10.3}, "Mn1": {"Vzz_1e21_V_per_m2": -1.14, "asymmetry": 0.25, "isotope": "55Mn", "quadrupole_coupling_size_MHz": 9.08, "highest_NQR_line_MHz": 2.69}, "Mn2": {"Vzz_1e21_V_per_m2": -1.26, "asymmetry": 0.17, "isotope": "55Mn", "quadrupole_coupling_size_MHz": 10.0, "highest_NQR_line_MHz": 2.99}, "Mn3": {"Vzz_1e21_V_per_m2": -1.26, "asymmetry": 0.15, "isotope": "55Mn", "quadrupole_coupling_size_MHz": 10.0, "highest_NQR_line_MHz": 2.99}, "Mn4": {"Vzz_1e21_V_per_m2": -1.08, "asymmetry": 0.21, "isotope": "55Mn", "quadrupole_coupling_size_MHz": 8.61, "highest_NQR_line_MHz": 2.56}, "Mn5": {"Vzz_1e21_V_per_m2": -0.91, "asymmetry": 0.25, "isotope": "55Mn", "quadrupole_coupling_size_MHz": 7.29, "highest_NQR_line_MHz": 2.16}, "Mn6": {"Vzz_1e21_V_per_m2": -0.92, "asymmetry": 0.27, "isotope": "55Mn", "quadrupole_coupling_size_MHz": 7.35, "highest_NQR_line_MHz": 2.17}, "O1": {"Vzz_1e21_V_per_m2": -5.97, "asymmetry": 0.25, "isotope": "17O", "quadrupole_coupling_size_MHz": 3.7, "highest_NQR_line_MHz": 1.1}, "O2": {"Vzz_1e21_V_per_m2": -5.91, "asymmetry": 0.26, "isotope": "17O", "quadrupole_coupling_size_MHz": 3.66, "highest_NQR_line_MHz": 1.08}, "O3": {"Vzz_1e21_V_per_m2": -6.02, "asymmetry": 0.25, "isotope": "17O", "quadrupole_coupling_size_MHz": 3.73, "highest_NQR_line_MHz": 1.11}, "O4": {"Vzz_1e21_V_per_m2": 5.01, "asymmetry": 0.53, "isotope": "17O", "quadrupole_coupling_size_MHz": 3.1, "highest_NQR_line_MHz": 0.886}, "O5": {"Vzz_1e21_V_per_m2": 5.43, "asymmetry": 0.64, "isotope": "17O", "quadrupole_coupling_size_MHz": 3.36, "highest_NQR_line_MHz": 0.945}, "O6": {"Vzz_1e21_V_per_m2": 5.43, "asymmetry": 0.62, "isotope": "17O", "quadrupole_coupling_size_MHz": 3.36, "highest_NQR_line_MHz": 0.947}, "O7": {"Vzz_1e21_V_per_m2": -5.94, "asymmetry": 0.2, "isotope": "17O", "quadrupole_coupling_size_MHz": 3.68, "highest_NQR_line_MHz": 1.09}, "O8": {"Vzz_1e21_V_per_m2": -5.92, "asymmetry": 0.19, "isotope": "17O", "quadrupole_coupling_size_MHz": 3.66, "highest_NQR_line_MHz": 1.09}, "O9": {"Vzz_1e21_V_per_m2": -6.05, "asymmetry": 0.2, "isotope": "17O", "quadrupole_coupling_size_MHz": 3.75, "highest_NQR_line_MHz": 1.11}, "O10": {"Vzz_1e21_V_per_m2": 5.49, "asymmetry": 0.63, "isotope": "17O", "quadrupole_coupling_size_MHz": 3.4, "highest_NQR_line_MHz": 0.956}, "O11": {"Vzz_1e21_V_per_m2": 5.35, "asymmetry": 0.63, "isotope": "17O", "quadrupole_coupling_size_MHz": 3.31, "highest_NQR_line_MHz": 0.931}, "O12": {"Vzz_1e21_V_per_m2": 5.02, "asymmetry": 0.54, "isotope": "17O", "quadrupole_coupling_size_MHz": 3.11, "highest_NQR_line_MHz": 0.888}, "O13": {"Vzz_1e21_V_per_m2": -5.92, "asymmetry": 0.25, "isotope": "17O", "quadrupole_coupling_size_MHz": 3.67, "highest_NQR_line_MHz": 1.09}, "O14": {"Vzz_1e21_V_per_m2": -5.96, "asymmetry": 0.25, "isotope": "17O", "quadrupole_coupling_size_MHz": 3.69, "highest_NQR_line_MHz": 1.09}, "O15": {"Vzz_1e21_V_per_m2": -6.06, "asymmetry": 0.25, "isotope": "17O", "quadrupole_coupling_size_MHz": 3.75, "highest_NQR_line_MHz": 1.11}, "O16": {"Vzz_1e21_V_per_m2": 4.82, "asymmetry": 0.93, "isotope": "17O", "quadrupole_coupling_size_MHz": 2.98, "highest_NQR_line_MHz": 0.798}, "O17": {"Vzz_1e21_V_per_m2": 4.39, "asymmetry": 0.88, "isotope": "17O", "quadrupole_coupling_size_MHz": 2.72, "highest_NQR_line_MHz": 0.733}, "O18": {"Vzz_1e21_V_per_m2": 4.68, "asymmetry": 0.98, "isotope": "17O", "quadrupole_coupling_size_MHz": 2.9, "highest_NQR_line_MHz": 0.768}, "O19": {"Vzz_1e21_V_per_m2": 5.26, "asymmetry": 0.68, "isotope": "17O", "quadrupole_coupling_size_MHz": 3.26, "highest_NQR_line_MHz": 0.908}, "O20": {"Vzz_1e21_V_per_m2": 5.58, "asymmetry": 0.73, "isotope": "17O", "quadrupole_coupling_size_MHz": 3.46, "highest_NQR_line_MHz": 0.957}, "O21": {"Vzz_1e21_V_per_m2": 5.61, "asymmetry": 0.76, "isotope": "17O", "quadrupole_coupling_size_MHz": 3.47, "highest_NQR_line_MHz": 0.956}, "O22": {"Vzz_1e21_V_per_m2": 5.6, "asymmetry": 0.74, "isotope": "17O", "quadrupole_coupling_size_MHz": 3.46, "highest_NQR_line_MHz": 0.957}, "O23": {"Vzz_1e21_V_per_m2": 5.59, "asymmetry": 0.75, "isotope": "17O", "quadrupole_coupling_size_MHz": 3.46, "highest_NQR_line_MHz": 0.952}, "O24": {"Vzz_1e21_V_per_m2": 5.25, "asymmetry": 0.68, "isotope": "17O", "quadrupole_coupling_size_MHz": 3.25, "highest_NQR_line_MHz": 0.907}, "O25": {"Vzz_1e21_V_per_m2": 4.38, "asymmetry": 0.86, "isotope": "17O", "quadrupole_coupling_size_MHz": 2.71, "highest_NQR_line_MHz": 0.734}, "O26": {"Vzz_1e21_V_per_m2": 4.72, "asymmetry": 0.94, "isotope": "17O", "quadrupole_coupling_size_MHz": 2.92, "highest_NQR_line_MHz": 0.781}, "O27": {"Vzz_1e21_V_per_m2": 4.86, "asymmetry": 0.86, "isotope": "17O", "quadrupole_coupling_size_MHz": 3.01, "highest_NQR_line_MHz": 0.815}}}, "ground_state": {"method": "r²SCAN+U", "program": "dft", "energy_above_hull_meV_per_atom": 0, "magnetic_order": "ferrimagnetic", "kind_of_order_is_decided_in_this_method": false}, "notes_on_the_results": {"notes": ["By Löwdin's projections, Co1's d orbitals hold 7.24 electrons, and dxy + dx²−y² − (dxz + dyz)/2 − dz² is −0.04, with z along the axis of Vzz; Co2's d orbitals hold 7.24 electrons, and dxy + dx²−y² − (dxz + dyz)/2 − dz² is −0.06, with z along the axis of Vzz; Co3's d orbitals hold 7.24 electrons, and dxy + dx²−y² − (dxz + dyz)/2 − dz² is −0.04, with z along the axis of Vzz. These counts move charge from anions to cations, so they compare only between sites with like neighbours, and to about 0.03 electron. A positive imbalance makes Vzz more positive, but uneven p orbitals, which aren't counted, often outweigh it.", "Where the asymmetry is near 1, Vzz's sign and axis say little.", "The remaining notes are on the crystal's structure and ground state.", "The crystal's structure is within 0.1 Å of space group C2.", "The crystal's relaxation began in space group P321 with 48 atoms in the primitive cell, and didn't keep that symmetry.", "The magnetic order is undecided, since the lowest states are too close to rank with confidence.", "The electrons with a U may settle in several states, and this is the lowest that a search found in this cell."]}, "run_times": {"this_property": ["r²SCAN+U single point with electric field gradients (48 atoms, 64 k-points, spin-polarised): 4.8 min on 16 vCPUs (AMD EPYC).", "r²SCAN+U single point (48 atoms, 64 k-points, spin-polarised): 6.0 min on 16 vCPUs (AMD EPYC).", "Together these used 2.9 vCPU-hours."]}}